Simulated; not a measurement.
{"formula": "V4AuSnC2", "space_group": "P-6m2", "property": "electric field gradients and quadrupole couplings", "method": {"name": "r²SCAN", "program": "dft", "known_error": "These runs use the DFT code's usual PAW data, as the ground state did."}, "notes": ["The gradients are for atoms at rest. Vzz is the tensor's principal value of largest size. A coupling is the size of eQVzz/h, for the isotope's tabulated quadrupole moment Q (Stone, IAEA, INDC(NDS)-0833, 2021). A site's number counts its element's sites in the structure's order.", "Spin–orbit coupling is left out, which can move the gradients at and beside Au and Sn. In our tests it moved some heavy elements' by next to nothing, and Bi's in Bi₂Se₃ by over half.", "The gradients are those of the magnetic state, whose order, uneven filling of the orbitals or slight distortion can give a site a gradient or an asymmetry that the structure's symmetry forbids. Where it makes a site's atoms differ, the largest is given. An NQR line leaves out the hyperfine field of that order, which would split it."], "caution": "Some of these results are doubtful; see the notes after them.", "values": {"sites": {"V1": {"Vzz_1e21_V_per_m2": 0.55, "asymmetry": 0.32, "isotope": "51V", "quadrupole_coupling_size_MHz": 0.695, "highest_NQR_line_MHz": 0.147}, "V2": {"Vzz_1e21_V_per_m2": 1.65, "asymmetry": 0.05, "isotope": "51V", "quadrupole_coupling_size_MHz": 2.08, "highest_NQR_line_MHz": 0.446}, "Au": {"Vzz_1e21_V_per_m2": -23.4, "asymmetry": 0.04, "Vzz_axis": "along c", "isotope": "197Au", "quadrupole_coupling_size_MHz": 309, "highest_NQR_line_MHz": 155}, "Sn": {"Vzz_1e21_V_per_m2": -28.9, "asymmetry": 0.02}, "C": {"Vzz_1e21_V_per_m2": 0.11, "asymmetry": 0.31}}}, "structure": {"cell": {"a": 3.016, "c": 13.083}, "sites": [["V", "2g", 0, 0, 0.3269], ["V", "2h", "1/3", "2/3", 0.1678], ["Au", "1a", 0, 0, 0], ["Sn", "1d", "1/3", "2/3", 0.5], ["C", "2i", "2/3", "1/3", 0.2459]], "relaxed_in": "r²SCAN", "starting_structure": "a calculated one from the Open Quantum Materials Database"}, "ground_state": {"method": "r²SCAN", "program": "dft", "energy_above_hull_meV_per_atom": 65, "magnetic_order": "antiferromagnetic", "kind_of_order_is_decided_in_this_method": false}, "notes_on_the_results": {"notes": ["By Löwdin's projections in the DFT code, Au's d orbitals hold 9.61 electrons, and dxy + dx²−y² − (dxz + dyz)/2 − dz² is +0.07, with z along the axis of Vzz. These counts move charge from anions to cations, so they compare only between sites with like neighbours, and to about 0.03 electron. A positive imbalance makes Vzz more positive, but uneven p orbitals, which aren't counted, often outweigh it.", "The gradient at Au is less sure than the known error says. Those of linear gold(I) were 11 to 38% too small, and those of square-planar gold(III) up to 1.9 mm/s off, most of all where the measured one is near zero.", "At V1, V2, Sn and C, a coarser mesh of k-points may change the gradient by up to a quarter, or by 0.04 × 10²¹ V/m² where it is small.", "The remaining notes are on the crystal's structure and ground state.", "The magnetic order is undecided, since the lowest states are too close to rank with confidence. DFT often gives a metal weak moments that the real one lacks, so this one's may not be real."]}, "run_times": {"this_property": ["r²SCAN single point with electric field gradients (16 atoms, 952 k-points, spin-polarised): 60 s on 16 vCPUs (Intel Xeon).", "r²SCAN single point with electric field gradients on a coarser k-mesh as a check (16 atoms, 462 k-points, spin-polarised): 2.3 min on 4 vCPUs (Intel Xeon).", "r²SCAN single point (16 atoms, 512 k-points, spin-polarised): 1.7 min on 16 vCPUs (AMD EPYC).", "Together these used 52 vCPU-minutes."]}}